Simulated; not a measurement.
{"property": "XPS core-level shifts at a defect", "host": "hexagonal La₂O₃", "formula": "La2O3", "space_group": "P-3m1", "defect": "Hf on a site of La next to a vacancy of La", "symbol": "Hf_La–v_La(-2)", "charge": -2, "series": ["Core-level shifts of Hf in hexagonal La₂O₃", "Core-level shifts of the host's atoms around a guest on a site of La next to a vacancy of La in hexagonal La₂O₃"], "method": "Every value is calculated by DFT, and not measured, in the plane-wave PAW program VASP 6.6.1. The cell has 120 sites, on a lattice from r²SCAN in our DFT code, with one mean-value k-point, a cutoff of 410 eV and the PAW files Hf_sv_GW, La and O. The start is the lowest state of this charge in an earlier search of many sites, shapes and spins, in r²SCAN and HSE06. Its relaxation is in the meta-GGA r²SCAN, as a closed shell. That state's bonds, charges and core levels are used to choose at most three atoms, within 5.5 Å of the defect. On that structure, r²SCAN, the screened hybrid HSE06 and the GGA PBEsol give each one's binding energy as the difference of two total energies (ΔSCF), without and with a whole core hole. Its electron leaves the cell, the valence electrons relax, and the atoms and the other core electrons are held. The hole has no spin, and there is no spin–orbit coupling. Such an energy holds a constant of the PAW file, so only its shift is given, from a reference in the same supercell. Our own code aligns each cell with the perfect one by its far atoms' core levels, and takes out the potential of a charged defect's images, as Kumagai and Oba's point charges (Phys. Rev. B 89, 195205) in the crystal's calculated static permittivity. Bader charges are from critic2, with the smooth valence density summed in the whole density's basins, so they can differ from all-electron ones. The warm-ups start from neutral atoms' density, which in a charged cell draws a harmless warning from VASP's mixer (BRMIX).", "definitions": "A positive shift is to a higher binding energy. It's that between two peaks of one sample, with one Fermi level, in the limit of few defects. A defect that moves the Fermi level also moves all the peaks together, which isn't counted. A charged defect's own potential is counted, with no screening by free carriers or by a nearby defect of the other sign. The initial-state part is from the Kohn–Sham core level in the ground state, and the screening part is the rest, which is negative where the electrons screen the hole better than at the reference. The final state is the one that an SCF with a closed shell reached, and there are no satellites, widths or intensities. Few atoms lie beside a dilute defect, so a shift doesn't show that its peak could be seen. A small v is a vacancy.", "lab_check": "This method missed its lab check, whose mark was a mean miss of 25%. On 36 shifts of a host's atom with one or two known bonds changed, r²SCAN's mean miss was 0.63 eV, or 56% of the measured shifts' mean size (59% in HSE06 and 52% in PBEsol). Of the 34 that were measured at 0.3 eV or more, it gave 33 the right sign and 1 almost no shift, but it gave the smaller shift of Si–H in silicon the wrong sign. All are lines of O, C, Si, Ge or As, so no metal's line was checked, and none was measured at a lone defect in a bulk crystal. They are of the same bond at a surface, at an interface or in a film, where its strain, screening and charge differ. Our shift was too large in 13 of the 14 where our defect was charged (mostly O–H), and too small in 15 of the 22 where it was neutral. On 6 shifts between two forms of a guest, mostly in heavily doped or implanted samples, r²SCAN's mean miss was 2.55 eV (89%), with every sign right. Most of that miss is from two shifts in SiO₂ between forms of opposite charge, which it made about 2.5 times too large.", "known_error": "In our tests in r²SCAN, a cell about twice as large moved 35 shifts at 16 charged defects by a mean 0.02 eV (1.5% of their mean size) and at most 0.08, and 12 shifts at 6 neutral ones by a mean 0.04 eV (6%) and at most 0.15, at a deep defect in silicon. A cutoff of 600 eV with harder PAW files for the light elements moved 20 shifts by a mean 0.01 eV (0.7%). Like atoms' core levels in the perfect cells differ by up to 0.04 eV, and mostly by under 0.01, so a shift of under 0.1 eV means little. Searching 61 defects again, with three times the random moves, found a lower state at 7 of their 183 stable charges (4%).", "notes": ["In our tests on a few gas molecules, this PAW file for Hf, with its frozen core, made Hf 4f shifts from the HfO₂ molecule's line about 0.3 eV (19%) larger than all-electron ΔSCF's in PySCF."], "lines": [{"line": "Hf 4f", "atom": "Hf2", "which": "the defect's own Hf", "neighbours_in_r²SCAN": "6 O at 2.05 to 2.26 Å", "Bader_charge_in_r²SCAN_e": 2.57, "against": "the line of Hf_La(+1) in the same crystal", "shift_eV": {"r²SCAN": -0.44, "HSE06": -0.47, "PBEsol": -0.44}, "agreement_between_methods": "The three methods agree on the sign. They span 0.03 eV, or 7% of their mean size.", "parts_in_r²SCAN_eV": {"initial_state": -0.45, "screening": 0.01}, "alignment_and_images_included_in_r²SCAN_eV": -0.48, "reference_sites_in_r²SCAN": [{"neighbours": "6 O at 2.11 to 2.17 Å", "Bader_charge_e": 2.59}]}, {"line": "O 1s", "atom": "O4", "which": "the O whose bonds the defect changes most, or one of several such, which is on or near a site of its own, 2.1 Å from the nearest part of the defect", "neighbours_in_r²SCAN": "1 Hf at 2.09 Å and 3 La at 2.48 to 2.72 Å", "Bader_charge_in_r²SCAN_e": -1.39, "against": "the line of O on the same kind of site in the perfect crystal", "shift_eV": {"r²SCAN": 0.14, "HSE06": 0.13, "PBEsol": 0.1}, "shift_from_the_mean_line_of_all_its_sites_eV": {"r²SCAN": -0.12, "HSE06": -0.13, "PBEsol": -0.16}, "agreement_between_methods": "The three methods don't settle the sign, as at least one is within 0.1 eV of zero. They span 0.04 eV, or 32% of their mean size.", "parts_in_r²SCAN_eV": {"initial_state": -0.12, "screening": 0.26}, "alignment_and_images_included_in_r²SCAN_eV": -0.44, "reference_sites_in_r²SCAN": [{"is_this_atom's": true, "share": 0.33, "neighbours": "6 La at 2.73 Å", "Bader_charge_e": -1.44, "shift_from_the_mean_eV": -0.26}, {"share": 0.67, "neighbours": "4 La at 2.37 to 2.45 Å", "Bader_charge_e": -1.36, "shift_from_the_mean_eV": 0.13}]}, {"line": "O 1s", "atom": "O12", "which": "of the O at and around the defect, the one with the largest initial-state shift, which is on or near a site of its own, 2.5 Å from the nearest part of the defect", "neighbours_in_r²SCAN": "3 La at 2.29 to 2.32 Å", "Bader_charge_in_r²SCAN_e": -1.34, "against": "the line of O on the same kind of site in the perfect crystal", "shift_eV": {"r²SCAN": -0.57, "HSE06": -0.62, "PBEsol": -0.58}, "shift_from_the_mean_line_of_all_its_sites_eV": {"r²SCAN": -0.44, "HSE06": -0.49, "PBEsol": -0.45}, "agreement_between_methods": "The three methods agree on the sign. They span 0.05 eV, or 8% of their mean size.", "parts_in_r²SCAN_eV": {"initial_state": -0.54, "screening": -0.03}, "alignment_and_images_included_in_r²SCAN_eV": -0.41, "reference_sites_in_r²SCAN": [{"share": 0.33, "neighbours": "6 La at 2.73 Å", "Bader_charge_e": -1.44, "shift_from_the_mean_eV": -0.26}, {"is_this_atom's": true, "share": 0.67, "neighbours": "4 La at 2.37 to 2.45 Å", "Bader_charge_e": -1.36, "shift_from_the_mean_eV": 0.13}]}], "structure_in_r²SCAN": {"shape": "One O lies between the sites, with 4 La at 2.28 to 2.57 Å and 3 O at 2.80 to 2.86 Å. One Hf lies on a 7-fold site of La, with 6 O at 2.05 to 2.26 Å. A 7-fold site of La is empty, 5.36 Å from the O and 4.04 Å from the Hf. A 4-fold site of O is empty, 1.07 Å from the O and 2.62 Å from the Hf. The two empty sites are 4.64 Å apart. Those two atoms are 3.69 Å apart. Of the host's other atoms, these have drawn together: O–La from 3.68 to 2.73 Å. The empty site of O is of kind 2 of 2, which has 4 La at 2.37 to 2.45 Å in the perfect crystal.", "largest_force_eV_per_Å": 0.03, "triplet_above_the_closed_shell_at_this_structure_and_k_point_eV": 4.27, "nearest_and_most_shifted_atoms": {"columns": "atom, x, y and z (Å from the defect's middle), Bader charge (e), and initial-state shift (eV; Hf 4f, La 3d and O 1s) from its own site in the perfect crystal, or for one of the defect's own atoms from its reference", "rows": ["O1 -0.523 0.901 -2.068 -1.35 -0.46", "Hf2 -0.494 0.904 1.621 +2.57 -0.45", "O3 -0.653 -0.823 0.537 -1.35 -0.30", "O4 1.009 0.192 2.885 -1.39 -0.12", "O5 1.083 1.830 0.598 -1.38 +0.00", "O6 -2.163 1.855 0.673 -1.38 -0.04", "O7 -2.042 -0.028 2.857 -1.42 +0.14", "O8 -0.520 2.814 2.820 -1.43 +0.03", "La9 -2.503 1.976 -1.738 +2.07 -0.20", "La10 -0.505 -1.381 -1.731 +2.07 -0.22", "La11 1.486 2.024 -1.789 +2.08 -0.30", "O12 1.490 -5.013 0.717 -1.34 -0.54", "O13 3.575 -1.342 0.786 -1.34 -0.49", "La14 -0.378 0.927 -4.638 +2.08 -0.24", "O15 1.734 -0.161 -3.342 -1.41 -0.40", "O16 -0.403 3.458 -3.286 -1.42 -0.23", "O17 -0.742 -3.769 3.008 -1.42 -0.42", "O18 1.490 -2.587 -1.804 -1.37 -0.50", "La19 -2.430 1.952 4.499 +2.08 -0.44", "La20 1.445 1.994 4.527 +2.08 -0.49", "La21 3.446 0.790 -4.703 +2.07 -0.44"]}, "references": {"Hf_La(+1)": "One O lies between the sites, with 4 La at 2.30 to 2.57 Å and 3 O at 2.85 to 2.87 Å. One Hf lies on a 7-fold site of La, with 6 O at 2.11 to 2.17 Å. A 4-fold site of O is empty, 1.06 Å from the O and 2.64 Å from the Hf. Those two atoms are 3.70 Å apart. The empty site of O is of kind 2 of 2, which has 4 La at 2.37 to 2.45 Å in the perfect crystal."}, "primitive_cell_Å": ["3.9352 0.0000 0.0000", "-1.9676 3.4080 0.0000", "0.0000 0.0000 6.1270"], "supercell_matrix": [[2, 4, 0], [2, -2, 0], [-1, -2, -2]], "nearest_image_Å": 13.6}, "run_times": ["r²SCAN relaxation in VASP, with core levels and a triplet's single point, 2 runs (119 to 120 atoms): 1,812 to 3,326 s each on 16 vCPUs (AMD EPYC).", "r²SCAN relaxation of the perfect cell in VASP, with core levels (120 atoms): 1,021 s on 16 vCPUs (AMD EPYC).", "r²SCAN single point in VASP, and its Bader charges in critic2, 3 runs (119 to 120 atoms): 481 to 837 s each on 16 vCPUs (AMD EPYC).", "r²SCAN single points without a core hole and with each, in VASP, from a semilocal warm-up, 3 runs (119 to 120 atoms): 1,799 to 9,329 s each on 16 vCPUs (AMD EPYC, Intel Xeon).", "HSE06 single point without a core hole, in VASP, from a semilocal warm-up, 3 runs (119 to 120 atoms): 1,544 to 1,659 s each on 16 vCPUs (AMD EPYC, Intel Xeon).", "HSE06 single point with a core hole, in VASP, from a semilocal warm-up, 6 runs (119 to 120 atoms): 1,027 to 2,249 s each on 16 vCPUs (AMD EPYC, Intel Xeon).", "PBEsol single points without a core hole and with each, in VASP, from a semilocal warm-up, 3 runs (119 to 120 atoms): 527 to 1,089 s each on 16 vCPUs (AMD EPYC, Intel Xeon).", "PBEsol single point without a core hole, in VASP, from a semilocal warm-up (120 atoms): 292 s on 16 vCPUs (AMD EPYC)."]}